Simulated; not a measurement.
{"formula": "Sc4RuGa3", "space_group": "P4/mmm", "property": "Bader charges", "method": {"name": "r²SCAN, with Bader's analysis of the density", "program": "our DFT code", "known_error": "In our tests on over 100 crystals, our DFT code's and VASP's mean charges of an element differed by 0.01 e in the median, and by about 0.3 e at most, in perchlorates, where our DFT code's match a calculation with all the electrons."}, "notes": ["Sites are numbered by element in the order of the structure's list, and are given only where an element's atoms differ by 0.05 e or more.", "A Bader charge is not an oxidation state: in a salt it's usually smaller, and in an alloy it also counts how the atoms share the space.", "Our own script averages the atoms' charges, and gives any maximum of the density on a bond between two like atoms of a non-metal or metalloid to those atoms.", "Electrons between the atoms, as in an electride, count as an atom's unless the density has a maximum there."], "values": {"mean_charges_e": {"Sc": 1.43, "Ru": -1.76, "Ga": -1.32}, "charges_of_unlike_sites_e": {"Sc1": 1.48, "Sc2": 1.39, "Ga1": -1.4, "Ga2": -1.29}, "mean_basin_volumes_Å3": {"Sc": 11.5, "Ru": 24.3, "Ga": 24.8}}, "structure": {"cell": {"a": 3.29, "c": 13.37}, "sites": [["Sc", "2g", 0, 0, 0.1125], ["Sc", "2g", 0, 0, 0.3693], ["Ru", "1c", 0.5, 0.5, 0], ["Ga", "1d", 0.5, 0.5, 0.5], ["Ga", "2h", 0.5, 0.5, 0.2385]], "relaxed_in": "r²SCAN", "starting_structure": "a calculated one from the Alexandria database"}, "ground_state": {"method": "r²SCAN", "program": "our DFT code", "energy_above_hull_meV_per_atom": 11, "magnetic_order": "none"}, "run_times": {"this_property": ["Our DFT code, r²SCAN single point with Bader charges (8 atoms, 676 k-points): 18 s on 4 vCPUs (AMD EPYC)."]}}